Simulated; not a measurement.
{"material": "amorphous SiO₂/largely crystalline HfO₂ with an oxide layer of 50% Lu and 50% Mg", "family": "dipole layers between amorphous silica and largely crystalline hafnia", "design": {"dopant": "Mg", "codopant": "Lu", "share": 50}, "added_cations_1e14_per_cm2": {"Lu": 3.63, "Mg": 3.63}, "method": "Learned potentials made this structure. NEP89 quenched the two films, and PET-MAD relaxed them, and then, with every mass set to 25 u, melted the middle of the stack at 5000 K, held it at 3200 K for 4.5 ps, cooled it to 1400 K in 9 ps and then to 100 K, and relaxed it. r²SCAN at 500 eV (PAW, Γ point, dipole correction) then relaxed it for up to 12 steps, towards 0.12 eV/Å. Atoms tagged 0 stayed where the potentials put them, and those tagged 2 moved as one body. The undoped stacks' and crystalline oxides' values were calculated beforehand in the DFT code, with the same PAW files. A threshold shift is the vacuum step of a blank, which is the same stack with a layer of HfO₂, less this stack's.", "check_against_measurements": "This method missed its check: for six elements, differences between mean shifts were 0.32 V off, where 0.25 was allowed and predicting no change gives 0.44. That supports a large change's direction, and not its size. The other quantities are unchecked. No measured shift was compared for Lu.", "limits": "There is no silicon channel, gate metal or fixed charge, and the layer was put at the interface by hand. The potentials have no explicit long-range electrostatics. PET-MAD's energies favour large dipoles more than r²SCAN's do, so it probably exaggerates differences between layers. The slab's free faces can set its gap. The melt's height is fixed by an assumed volume for each oxide, which the added thickness mostly repeats.", "note": "This is one small glass. Its step scatters from glass to glass by 0.6 to 1.2 V, depending on the layer, so only the mean of many is a prediction. A state's shares are as the DFT code divides it among the atoms, and another division would give other shares.", "zero_of_the_shifts": "The blank only adds HfO₂ to HfO₂, which should shift nothing, yet its vacuum step lies 0.26 ± 0.05 V from that of the stack with no layer, for an unknown cause. So the zero of these shifts is unsure by about that much, and those from the blank were mostly more negative than the measured ones.", "threshold_shift_of_all_cells_V": {"mean": -0.289, "standard_error": 0.077, "cells": 128, "mean_from_the_stack_with_no_layer": -0.025}, "r2SCAN": {"vacuum_step_hafnia_less_silica_eV": -2.204, "slab_gap_eV": 3.805, "highest_filled_state_shares": {"O": 0.91, "Si": 0.03, "Hf": 0.0, "Mg": 0.0, "Lu": 0.06}, "lowest_empty_state_shares": {"O": 0.42, "Si": 0.0, "Hf": 0.58, "Mg": 0.0, "Lu": 0.0}, "threshold_shift_V": 1.114, "largest_force_left_eV_per_angstrom": 0.09, "dopants": {"Lu": {"effective_coordination_number": 5.42, "oxygen_bond_angstrom": 2.21, "share_of_its_oxygens_on_Si": 0.43, "share_of_its_oxygens_on_Hf": 0.7}, "Mg": {"effective_coordination_number": 3.79, "oxygen_bond_angstrom": 2.027, "share_of_its_oxygens_on_Si": 0.46, "share_of_its_oxygens_on_Hf": 0.54}}, "Si_O_Si_bridges": 42, "oxygens_on_one_Si": 12, "O_O_bonds": 0}, "structure_from_the_learned_potentials": {"cell_angstrom": [10.5, 10.5, 29.0], "elements": "O O O Si O O Si Si O O O O O O Si O O Si Si O O O Si O O Si Si Si Si O O O Si Si O O O O O O O O O Si O Si O O O O O O Si Si Si O Si O Si O Si O O Si O Si Si O O O O O O O Hf Hf O O O Hf O O O Hf O Hf Hf O O O O Hf O Hf O O Hf O Hf O Hf O O Hf O Hf O O O O O O Hf O O O O Hf Hf Hf O O O O O Hf O Hf O O O Hf Hf Hf O O Hf O Hf O O O O O O Mg Lu O Mg Lu Lu O O O O O O Lu O Mg O Mg", "tags": "010101000100110001111001111100000010100001110011001100111000000011110011212111122111122221111111211112222122122221112211222111121211211221221121111111111111111111", "positions_angstrom": [[1.491, 1.993, 9.09], [2.407, 4.269, 10.438], [9.067, 2.102, 5.584], [4.25, 7.756, 12.257], [9.126, 8.83, 7.741], [3.525, 6.26, 12.031], [10.117, 4.784, 8.465], [3.852, 3.66, 6.753], [1.049, 8.034, 7.808], [4.106, 8.46, 10.775], [8.272, 7.332, 5.741], [5.706, 0.946, 8.311], [7.478, 2.108, 10.105], [0.555, 10.126, 9.074], [5.2, 6.271, 7.367], [8.322, 10.027, 5.546], [3.523, 3.583, 8.313], [0.806, 0.839, 10.073], [8.689, 1.137, 14.108], [8.565, 2.586, 14.839], [3.404, 0.653, 14.632], [2.605, 4.09, 5.84], [10.39, 8.672, 8.744], [5.56, 2.007, 14.203], [9.222, 6.37, 12.036], [4.887, 0.602, 13.86], [8.319, 1.055, 11.074], [10.117, 5.051, 11.701], [1.323, 4.971, 6.215], [8.034, 4.657, 5.938], [4.728, 7.453, 6.361], [4.507, 6.543, 8.815], [7.152, 0.854, 9.062], [3.943, 8.838, 6.657], [2.259, 6.919, 9.866], [4.949, 4.838, 6.663], [10.094, 4.761, 10.073], [9.481, 3.463, 7.761], [6.614, 1.457, 5.865], [8.233, 0.871, 7.843], [0.058, 4.29, 5.475], [7.66, 10.272, 10.193], [1.853, 0.485, 11.355], [3.598, 7.761, 9.41], [1.112, 4.947, 7.843], [1.286, 8.006, 6.196], [9.92, 1.212, 10.818], [3.74, 2.038, 10.375], [4.82, 10.1, 6.23], [6.773, 6.34, 7.628], [4.444, 0.458, 12.294], [10.033, 8.107, 10.248], [9.26, 3.594, 6.144], [5.319, 1.043, 6.72], [2.742, 2.979, 9.534], [3.285, 8.386, 13.474], [3.223, 1.399, 11.758], [9.29, 6.03, 7.826], [9.034, 8.709, 6.117], [0.013, 8.662, 5.467], [8.076, 6.075, 6.744], [2.578, 8.879, 5.807], [1.52, 6.485, 5.718], [8.101, 0.973, 6.22], [8.538, 8.803, 12.565], [2.38, 5.758, 10.993], [9.712, 7.947, 11.898], [1.127, 5.733, 12.034], [3.565, 8.89, 8.236], [4.25, 2.17, 6.324], [2.727, 2.491, 12.808], [5.444, 9.677, 14.456], [6.825, 5.366, 22.826], [7.158, 1.875, 17.487], [4.113, 5.603, 22.926], [4.061, 5.192, 19.16], [5.435, 0.37, 19.429], [8.528, 7.44, 18.71], [10.296, 0.895, 13.985], [4.23, 1.701, 22.965], [8.137, 0.252, 22.968], [3.347, 7.142, 19.268], [5.305, 3.506, 19.425], [9.81, 8.886, 19.351], [2.933, 5.146, 17.393], [6.895, 7.294, 22.14], [1.331, 3.559, 21.357], [5.192, 7.316, 23.359], [10.411, 3.484, 22.945], [6.093, 8.625, 17.876], [8.23, 3.774, 19.741], [4.556, 5.634, 16.02], [3.376, 5.096, 14.521], [1.586, 6.913, 17.604], [8.191, 1.257, 20.6], [1.445, 3.188, 15.655], [9.488, 9.074, 22.761], [5.459, 5.955, 17.928], [1.534, 3.534, 17.617], [0.42, 5.231, 18.008], [4.98, 1.908, 18.083], [7.954, 8.052, 23.533], [8.24, 6.176, 20.995], [9.103, 5.103, 22.52], [5.62, 1.95, 21.533], [4.47, 9.012, 19.149], [2.644, 2.11, 21.884], [4.823, 5.39, 21.111], [0.837, 10.28, 19.553], [2.259, 5.016, 22.363], [2.908, 10.493, 23.125], [8.412, 9.007, 21.051], [6.315, 3.872, 21.378], [3.365, 7.386, 16.148], [3.294, 9.552, 20.794], [3.179, 9.578, 17.74], [10.186, 6.763, 23.006], [4.103, 8.93, 22.595], [7.192, 6.88, 17.193], [7.152, 10.171, 16.923], [4.56, 3.651, 23.44], [5.421, 0.011, 23.086], [7.948, 3.29, 22.424], [7.972, 1.101, 12.631], [0.54, 7.204, 19.658], [9.22, 5.562, 19.162], [5.027, 3.559, 16.361], [9.314, 1.795, 22.302], [2.934, 1.952, 17.818], [0.135, 0.346, 22.913], [8.21, 5.228, 17.472], [3.621, 9.373, 15.685], [6.757, 0.11, 21.46], [8.699, 2.029, 18.806], [5.226, 0.393, 16.704], [2.806, 7.344, 22.821], [1.617, 0.214, 21.392], [6.22, 6.579, 15.396], [1.223, 6.821, 21.614], [5.728, 8.765, 21.192], [0.244, 1.913, 20.835], [10.482, 5.089, 20.954], [0.765, 8.79, 21.728], [1.571, 9.642, 15.489], [7.889, 0.096, 15.072], [0.004, 2.952, 14.274], [3.418, 2.948, 14.725], [0.783, 6.807, 15.751], [6.76, 2.767, 15.597], [7.078, 8.312, 13.969], [1.348, 0.236, 17.539], [8.686, 10.373, 18.29], [0.518, 8.277, 12.893], [9.981, 3.834, 12.664], [5.742, 7.53, 12.648], [0.367, 8.682, 17.578], [2.339, 4.055, 19.65], [1.97, 6.708, 13.978], [8.18, 8.338, 16.059], [10.226, 8.466, 15.728], [0.032, 2.176, 17.968], [1.235, 10.104, 13.47]]}, "structure_after_r2SCAN": {"cell_angstrom": [10.5, 10.5, 29.0], "elements": "O O O Si O O Si Si O O O O O O Si O O Si Si O O O Si O O Si Si Si Si O O O Si Si O O O O O O O O O Si O Si O O O O O O Si Si Si O Si O Si O Si O O Si O Si Si O O O O O O O Hf Hf O O O Hf O O O Hf O Hf Hf O O O O Hf O Hf O O Hf O Hf O Hf O O Hf O Hf O O O O O O Hf O O O O Hf Hf Hf O O O O O Hf O Hf O O O Hf Hf Hf O O Hf O Hf O O O O O O Mg Lu O Mg Lu Lu O O O O O O Lu O Mg O Mg", "tags": "010101000100110001111001111100000010100001110011001100111000000011110011212111122111122221111111211112222122122221112211222111121211211221221121111111111111111111", "positions_angstrom": [[1.491, 1.993, 9.09], [2.386, 4.162, 10.445], [9.067, 2.102, 5.584], [4.3, 7.599, 12.117], [9.126, 8.83, 7.741], [3.542, 6.135, 11.905], [10.117, 4.784, 8.465], [3.852, 3.66, 6.753], [1.049, 8.034, 7.808], [4.0, 8.427, 10.744], [8.272, 7.332, 5.741], [5.706, 0.946, 8.311], [7.513, 2.098, 10.098], [0.526, 10.134, 9.025], [5.2, 6.271, 7.367], [8.322, 10.027, 5.546], [3.523, 3.583, 8.313], [0.824, 0.815, 10.038], [8.729, 1.02, 14.027], [8.56, 2.451, 14.786], [3.436, 0.37, 14.343], [2.605, 4.09, 5.84], [10.39, 8.672, 8.744], [5.593, 1.802, 14.126], [9.212, 6.381, 12.042], [4.98, 0.404, 13.676], [8.351, 1.024, 11.041], [10.082, 5.05, 11.671], [1.323, 4.971, 6.215], [8.034, 4.657, 5.938], [4.728, 7.453, 6.361], [4.507, 6.543, 8.815], [7.152, 0.854, 9.062], [3.943, 8.838, 6.657], [2.223, 6.837, 9.787], [4.949, 4.838, 6.663], [10.059, 4.763, 10.062], [9.481, 3.463, 7.761], [6.614, 1.457, 5.865], [8.233, 0.871, 7.843], [0.058, 4.29, 5.475], [7.675, 10.254, 10.164], [1.92, 0.352, 11.24], [3.545, 7.726, 9.366], [1.112, 4.947, 7.843], [1.286, 8.006, 6.196], [9.96, 1.177, 10.827], [3.806, 1.926, 10.23], [4.82, 10.1, 6.23], [6.773, 6.34, 7.628], [4.594, 0.316, 12.091], [10.09, 8.068, 10.23], [9.26, 3.594, 6.144], [5.319, 1.043, 6.72], [2.769, 2.92, 9.509], [3.447, 8.168, 13.423], [3.332, 1.225, 11.593], [9.29, 6.03, 7.826], [9.034, 8.709, 6.117], [0.013, 8.662, 5.467], [8.076, 6.075, 6.744], [2.578, 8.879, 5.807], [1.52, 6.485, 5.718], [8.101, 0.973, 6.22], [8.602, 8.827, 12.472], [2.36, 5.675, 10.902], [9.767, 7.934, 11.852], [1.108, 5.696, 11.952], [3.565, 8.89, 8.236], [4.25, 2.17, 6.324], [2.826, 2.308, 12.637], [5.587, 9.491, 14.269], [6.667, 5.027, 22.508], [7.027, 1.563, 17.248], [3.955, 5.264, 22.608], [3.94, 4.882, 18.855], [5.339, 0.024, 19.152], [8.397, 7.098, 18.397], [10.335, 0.852, 13.849], [4.072, 1.361, 22.647], [7.979, -0.088, 22.65], [3.221, 6.817, 19.048], [5.203, 3.207, 19.145], [9.677, 8.557, 19.02], [2.784, 4.879, 17.13], [6.737, 6.954, 21.821], [1.173, 3.22, 21.038], [5.034, 6.977, 23.04], [10.253, 3.144, 22.627], [5.945, 8.328, 17.517], [8.141, 3.417, 19.407], [4.434, 5.401, 15.784], [3.29, 4.834, 14.292], [1.428, 6.611, 17.32], [8.033, 0.925, 20.298], [1.426, 2.934, 15.436], [9.33, 8.735, 22.443], [5.341, 5.719, 17.685], [1.416, 3.229, 17.382], [0.256, 4.898, 17.698], [4.875, 1.587, 17.841], [7.796, 7.712, 23.214], [8.082, 5.837, 20.676], [8.945, 4.764, 22.201], [5.462, 1.611, 21.214], [4.354, 8.647, 18.868], [2.486, 1.771, 21.565], [4.665, 5.051, 20.793], [0.686, 9.955, 19.253], [2.101, 4.677, 22.044], [2.75, 10.153, 22.807], [8.254, 8.668, 20.732], [6.157, 3.533, 21.059], [3.21, 7.118, 15.91], [3.15, 9.247, 20.481], [3.079, 9.266, 17.504], [10.028, 6.424, 22.687], [3.945, 8.591, 22.277], [7.079, 6.6, 16.869], [7.032, 9.901, 16.622], [4.402, 3.312, 23.122], [5.263, -0.328, 22.767], [7.79, 2.951, 22.106], [7.966, 1.054, 12.584], [0.42, 6.885, 19.324], [9.054, 5.206, 18.819], [4.922, 3.343, 16.189], [9.156, 1.456, 21.984], [2.849, 1.648, 17.54], [-0.023, 0.006, 22.594], [8.014, 4.885, 17.127], [3.635, 9.132, 15.455], [6.599, -0.229, 21.141], [8.619, 1.662, 18.524], [5.074, 0.098, 16.454], [2.648, 7.004, 22.503], [1.459, -0.125, 21.074], [6.078, 6.31, 15.094], [1.065, 6.482, 21.296], [5.57, 8.425, 20.874], [0.065, 1.593, 20.495], [10.331, 4.759, 20.627], [0.607, 8.451, 21.41], [1.584, 9.434, 15.263], [8.043, -0.108, 14.958], [-0.064, 2.902, 14.168], [3.398, 2.689, 14.58], [0.639, 6.524, 15.482], [6.76, 2.711, 15.491], [7.112, 8.046, 13.705], [1.267, -0.064, 17.25], [8.54, 10.044, 18.012], [0.55, 8.221, 12.873], [9.91, 3.828, 12.614], [5.828, 7.342, 12.305], [0.222, 8.403, 17.25], [2.211, 3.718, 19.358], [2.005, 6.567, 13.858], [8.093, 8.029, 15.757], [10.148, 8.231, 15.359], [-0.056, 1.835, 17.662], [1.271, 10.096, 13.347]]}, "run_times": ["melt and quench of 2 cells with the learned potential PET-MAD, 64 runs (162 atoms): 2,270 to 4,951 s each on 4 vCPUs (AMD EPYC, Intel Xeon).", "r²SCAN relaxation, 128 runs (162 atoms): 87 to 965 s each on 16 vCPUs (AMD EPYC, Intel Xeon).", "HSE06 single point, 4 runs (162 atoms): 624 to 1,263 s each on 16 vCPUs (AMD EPYC, Intel Xeon)."]}